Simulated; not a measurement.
{"formula": "TiRhSb", "space_group": "F-43m", "property": "surface energy and band edges", "of": {"face": "(1 1 0)", "termination": "TiRhSb, with TiRhSb at 2.16 Å beneath it as cut"}, "method": {"name": "r²SCAN on a slab, with HSE06 for the band edges that are marked so", "program": "dft", "known_error": "In our tests on ten faces, ionisation energies were on average 0.4 eV off in HSE06 and 0.8 in r²SCAN, and up to 1.1 and 1.7 too low (MgO), and seven faces' affinities 0.3 and 0.4 eV off on average, and up to 0.9 and 1.2; the surface energy is untested."}, "notes": ["The band edges are the crystal's own, and leave out the face's states in the gap.", "The cut breaks 15.2 Ti–Sb (3.05 Å), 7.6 Rh–Sb (2.64 Å) and 7.6 Ti–Rh (2.64 Å) bonds per nm², for the two new faces together.", "The slab is bare and stoichiometric. A learned potential (PET-OMat) chose its cut and starting positions, from which r²SCAN relaxed it, with its middle held. A reconstruction may have been missed.", "The values leave out spin–orbit coupling."], "caution": "The crystal's structure or ground state is in some doubt; see the notes after the results.", "structure": {"cell": {"a": 6.105}, "sites": [["Ti", "4a", 0, 0, 0], ["Rh", "4c", 0.25, 0.25, 0.25], ["Sb", "4b", 0.5, 0.5, 0.5]], "relaxed_in": "r²SCAN", "starting_structure": "a calculated one from the Materials Cloud three-dimensional crystals database, as copied in the data set Massive Atomic Diversity", "slab": {"atoms": 30, "thickness_A": 21.6, "surface_cell": {"a": 4.32, "b": 6.1, "gamma": 90.0}}}, "values": {"surface_energy_J_per_m2": 1.68, "ionisation_energy_eV": 4.46, "electron_affinity_eV": 3.52, "ionisation_energy_hse06_eV": 4.62, "electron_affinity_hse06_eV": 3.14, "gap_at_face_eV": 0.3, "filled_surface_states_above_valence_top_eV": 0.11, "empty_surface_states_below_conduction_bottom_eV": 0.53, "tensile_surface_stress_averaged_over_directions_N_per_m": 1.8, "outer_atoms_move_out_from_slab_middle_A": {"Ti": -0.18, "Rh": -0.18, "Sb": 0.22}}, "ground_state": {"method": "r²SCAN", "program": "dft", "energy_above_hull_meV_per_atom": 0, "magnetic_order": "none"}, "notes_on_the_results": {"notes": ["The band edges in HSE06 rest on its gap for the crystal, of 1.48 eV. In our tests on eight semiconductors of Ru or Ir, HSE06's gaps were 0.3 eV wider than measured on average, and r²SCAN's were the nearer in six.", "The remaining notes are on the crystal's structure and ground state.", "Without spin–orbit coupling, a narrow gap in r²SCAN of a compound of Sb, Te, Hg or Tl can be too wide as well as too narrow."]}, "run_times": {"this_property": ["The learned potential PET-OMat, first guess at the structure, which DFT may not use (3 atoms): 10 s on 4 vCPUs (AMD EPYC).", "The learned potential PET-OMat, screening and relaxations of candidate slabs, 3 runs (at most 128 atoms): from 20 s (1 face) to 91 s (7 faces) on 16 vCPUs (AMD EPYC), summing to 2.4 min.", "r²SCAN relaxation in a fixed cell, 6 runs (cell with vacuum): from 14 s (12 atoms, 36 k-points, 4 steps) to 1.9 min (15 atoms, 81 k-points, 4 steps) on 4 vCPUs, summing to 4.6 min.", "r²SCAN relaxation in a fixed cell, 4 runs (cell with vacuum): from 31 s (18 atoms, 81 k-points, 4 steps) to 1.7 min (42 atoms, 36 k-points, 2 steps) on 16 vCPUs (Intel Xeon), summing to 3.5 min.", "r²SCAN relaxation in a fixed cell (30 atoms, 36 k-points, cell with vacuum, 4 steps): 4 s on one H100 GPU.", "r²SCAN single point, 16 runs: from 13 s (3 atoms, 490 k-points) to 2.4 min (30 atoms, 81 k-points, cell with vacuum) on 4 vCPUs, summing to 12 min.", "r²SCAN single point, 6 runs (cell with vacuum): from 13 s (18 atoms, 169 k-points) to 94 s (42 atoms, 81 k-points) on 16 vCPUs, summing to 4.0 min.", "r²SCAN single point with band energies, 2 runs (cell with vacuum): 67 s (30 atoms, 35 k-points, bands at 26 k-points) and 2.4 min (42 atoms, 81 k-points, bands at 16 k-points) on 16 vCPUs (Intel Xeon).", "r²SCAN single point with band energies (3 atoms, 7×7×7 k-mesh, bands at 1 k-point): 5 s on 4 vCPUs (Intel Xeon).", "HSE06 single point with band energies (3 atoms, 7×7×7 k-mesh, bands at 3 k-points): 24 s on 16 vCPUs (Intel Xeon).", "HSE06 single point, 4 runs (cell with vacuum): from 52 s (21 atoms, 12 k-points) to 4.0 min (30 atoms, 16 k-points) on 16 vCPUs (Intel Xeon), summing to 7.0 min.", "Together these used 6.7 vCPU-hours and 4 s of an H100.", "These runs were for 4 cuts of its faces together."]}}